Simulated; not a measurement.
{"formula": "Sr2AcPaO6", "space_group": "P2_1/c", "property": "refractive index and optical absorption", "method": {"name": "r²SCAN with spin–orbit coupling, by independent particles, with the shift that would give HSE06's gap without the coupling, and without excitons, local fields or phonons", "program": "dft", "known_error": "In our tests it missed 15 measured gaps of compounds of Tl, Pb or Bi by 0.4 eV on average, mostly too low, and eight refractive indices were 4% too high."}, "notes": ["Each transition is smeared by 0.1 eV, which limits how well an onset is placed.", "r²SCAN misplaces the f levels of Pa, so the transitions from or to them are unreliable.", "The remaining notes are on the crystal's structure and ground state.", "Few compounds of Pa have been made, so a missing competing phase is likelier than usual.", "Where empty 5f levels set the gap, that in r²SCAN can be far narrower than a hybrid functional's, and we haven't tested it against measurement.", "With spin–orbit coupling a gap in r²SCAN is usually too narrow, so it needn't be nearer the real one than the gap without."], "structure": {"cell": {"a": 6.115, "b": 6.349, "c": 10.722, "beta": 124.64}, "sites": [["Sr", "4e", 0.2303, 0.0474, 0.7431], ["Ac", "2a", 0, 0, 0], ["Pa", "2d", 0.5, 0, 0.5], ["O", "4e", 0.1529, 0.1762, 0.4452], ["O", "4e", 0.2458, 0.7164, 0.4218], ["O", "4e", 0.3934, 0.0676, 0.2696]], "relaxed_in": "r²SCAN", "starting_structure": "a calculated one from the Alexandria database"}, "values": {"refractive_index_at_long_wavelengths": 1.88, "electronic_permittivity": 3.55, "refractive_index_at_589_nm": 1.91, "refractive_index_at_589_nm_by_polarisation": {"nearly perpendicular to the ab plane": 1.9, "along b": 1.91, "at 6° from a": 1.92}, "birefringence_at_long_wavelengths": 0.026, "birefringence_at_589_nm": 0.028, "abbe_number": 46, "onset_of_direct_absorption_at_1_per_μm_eV": 5.61, "onset_above_band_gap_eV": 0.71, "onset_of_direct_absorption_at_10_per_μm_eV": 6.54, "direct_absorption_at_589_nm_per_μm": 0, "efficiency_of_an_ideal_solar_cell_0.5_μm_thick_by_direct_absorption_percent": 0.0}, "ground_state": {"method": "r²SCAN", "program": "dft", "energy_above_hull_meV_per_atom": 21, "magnetic_order": "none"}, "notes_on_the_results": {"notes": ["Every transition is moved up by 1.61 eV, which without the coupling would make the least direct gap 5.47 eV, as in HSE06. The coupling narrows r²SCAN's least direct gap by 0.44 eV, to 3.42 eV, which the shift makes 5.03 eV. It narrows r²SCAN's band gap by 0.44 eV, and the same change turns the 5.34 eV in HSE06 into 4.90 eV.", "Direct absorption that is under 1 per μm, but can still matter in a thick piece, begins at the least direct gap of 5.03 eV.", "Some polarisation reaches 1 per μm at 5.40 eV, and at 5.83 eV all of them do, a spread of 0.43 eV. The first polarisation lies at 3° from a and the last nearly perpendicular to the bc plane, 35° apart. In between, the strongest absorption falls back to 1.1 per μm, at 5.75 eV.", "Up to 12 eV, the mean ε₂, smoothed by 0.1 eV, has a peak of 5.6 at 9.1 eV.", "Without the coupling, by the same functional and shift, absorption would reach 1 per μm at 6.06 eV, which is 0.72 eV above its band gap of 5.34 eV; the index at 589 nm would be 1.91; the Abbe number would be 46.1; a film's efficiency would be 0.0%."]}, "run_times": {"this_property": ["r²SCAN single point (20 atoms, 36 k-points): 26 s on 4 vCPUs (Intel Xeon).", "HSE06 single point with band energies (20 atoms, 18 k-points, bands at 7 k-points): 4.4 min on 32 vCPUs (Intel Xeon).", "r²SCAN+SOC single point with band energies (20 atoms, 36 k-points, with a search for the band edges over many further k-points): 14 min on 16 vCPUs (Intel Xeon).", "r²SCAN+SOC single point with independent-particle optics (20 atoms, 96 k-points, 768-point k-mesh for the optics, 274 empty bands): 78 min on 32 vCPUs (Intel Xeon).", "r²SCAN single point with independent-particle optics (20 atoms, 96 k-points, 768-point k-mesh for the optics, 137 empty bands): 6.5 min on 16 vCPUs (Intel Xeon).", "r²SCAN single point with independent-particle optics (20 atoms, 60 k-points, 137 empty bands, k·p interpolation between the k-points): 22 min on 4 vCPUs (Intel Xeon).", "Together these used 51 vCPU-hours."]}}